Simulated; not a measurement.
{"formula": "C2H4ClF6OSb", "space_group": "P2_1/c", "property": "Mössbauer parameters", "of": {"nucleus": "121Sb"}, "method": {"name": "r²SCAN+rVV10", "program": "dft", "known_error": "In our tests its isomer shifts missed 16 measured ones by 0.5 mm/s on average, and its quadrupole couplings missed 83 measured ones of various elements, three of them Sb's, by 10% in the median."}, "notes": ["The parameters are for atoms at rest. Velocities are for the γ ray of 37.13 keV. The coupling is eQVzz, for the ground level's tabulated quadrupole moment Q of −543 mb (Stone, IAEA, INDC(NDS)-0833, 2021).", "The isomer shift is against InSb, from the density at the nucleus by a straight line that is fitted to the measured shifts of 16 sites. In our tests that line put InSb itself at +0.47 mm/s, and not at zero. How well it ranks similar crystals hasn't been tested.", "Spin–orbit coupling is left out, which can move the gradients at and beside Sb. In our tests it moved some heavy elements' by next to nothing, and Bi's in Bi₂Se₃ by over half.", "Where the asymmetry is near 1, the signs and Vzz's axis say little.", "The remaining notes are on the crystal's structure and ground state.", "In a crystal of molecules, the gap in r²SCAN+rVV10 was typically 35 to 45% narrower than by G₀W₀ in our tests."], "structure": {"cell": {"a": 5.937, "b": 11.634, "c": 10.724, "beta": 92.86}, "sites": [["Sb", "4e", 0.1666, 0.1911, 0.0887], ["H", "4e", 0.1872, 0.6501, 0.7018], ["H", "4e", 0.3631, 0.5703, 0.6012], ["H", "4e", 0.2805, 0.4927, 0.2978], ["H", "4e", 0.4661, 0.7019, 0.6721], ["C", "4e", 0.358, 0.6274, 0.681], ["C", "4e", 0.3748, 0.0097, 0.7135], ["O", "4e", 0.4442, 0.5636, 0.7937], ["Cl", "4e", 0.2741, 0.5625, 0.0904], ["F", "4e", 0.0543, 0.0826, 0.2009], ["F", "4e", 0.1296, 0.7249, 0.4725], ["F", "4e", 0.1429, 0.191, 0.7109], ["F", "4e", 0.1979, 0.0741, 0.9677], ["F", "4e", 0.2861, 0.1997, 0.4799], ["F", "4e", 0.4624, 0.1571, 0.1552]], "relaxed_in": "r²SCAN+rVV10", "starting_structure": "a measured one from the Crystallography Open Database"}, "values": {"sites": {"Sb": {"isomer_shift_mm_per_s": 9.95, "quadrupole_coupling_mm_per_s": 1.03, "Vzz_1e21_V_per_m2": -2.35, "asymmetry": 0.93, "Vzz_axis": "towards a neighbouring F"}}}, "ground_state": {"method": "r²SCAN+rVV10", "program": "dft", "energy_above_hull_meV_per_atom": 187, "magnetic_order": "none"}, "notes_on_the_results": {"notes": ["By Löwdin's projections, Sb's valence shell holds 0.87 s and 1.46 p electrons, of which the p orbital along the axis of Vzz holds 0.49 electrons, and the two across it 0.49 each on average. These counts move charge from anions to cations, so they compare only between sites with like neighbours, and to about 0.03 electron. In our tests an imbalance of under 0.2 electron followed the gradient poorly. In a few test crystals an s electron was worth about −19 mm/s of shift, and a p electron +1.", "The remaining notes are on the crystal's structure and ground state.", "Its volume ends 6% smaller than in the measured structure from which it began. The calculation leaves out thermal and zero-point expansion."]}, "run_times": {"this_property": ["r²SCAN+rVV10 single point with electric field gradients (60 atoms, 60 k-points): 41 s on 16 vCPUs (Intel Xeon).", "r²SCAN+rVV10 single point (60 atoms, 60 k-points): 84 s on 16 vCPUs (Intel Xeon).", "Together these used 33 vCPU-minutes."]}}